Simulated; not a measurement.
{"formula": "BaSr2CuF8", "space_group": "P-1", "property": "orbital make-up of the electronic states", "method": {"name": "r²SCAN+U (U = 3 eV on Cu), with Löwdin's projections of the states", "program": "our DFT code", "known_error": "In our tests on eleven compounds of Cr to Ni, VASP's U, which acts on other orbitals than our DFT code's, gave the d states 1 to 9 points more of the valence edge, in one made the lowest empty state another band's, and moved the d states' centre up by up to 0.4 eV and the anion's p down by up to 0.6 in the five where those were compared, while another choice of orbitals often changes a share by 10 to 60% of itself."}, "notes": ["Our DFT code projects the states on free atoms' orbitals, made orthogonal by Löwdin's method, and our own script averages over energy, so counts and shares are approximate.", "A shell's centre is the mean energy of the middle 80% of its filled states, over all its element's atoms, and its marks are the means around their 10% and 90% points. Its count includes its share of the bonds, so a formally empty shell has one too.", "What a shell has below the lowest energy that is counted, as in the 2s bands of N, O and F, is left out, so its count can be short.", "Energies are from the valence-band top, and states are counted down to −12 eV, or −17 for Ba 5p. A shell may have gaps between its marks, so its centre is a mean and needn't be a level. Weight in a distant band can pull a mark far out, and the centre too.", "The U lowers the filled states of the shell that it acts on and raises the empty ones, so these figures depend on its size.", "The shares of the highest filled and the lowest empty state are means over any states that are degenerate with them. Those within 0.3 eV can differ, since a flatter band nearby can outweigh that state.", "The rest of the states lies in shells that aren't named, such as most elements' outer s, or in no orbital, as between the atoms. Most metals' empty p shells aren't projected on, so their neighbours' counts and shares take in part of that weight.", "The empty d shells of Ba and Sr are projected on for the shares, and not for the counts.", "The d shells of Ba and Sr are wide enough to take in part of the neighbours' states, so their weight in the filled states can be too high.", "These states are calculated without spin–orbit coupling, which would split Ba 5p.", "The remaining notes are on the crystal's structure and ground state.", "In our tests on five chlorides and bromides, the gap in r²SCAN with a U was up to 1.5 eV too narrow. We have tested no fluoride, whose gap may be several eV too narrow.", "r²SCAN+U can choose the wrong magnetic order, or give one to a crystal that really has none."], "caution": "The crystal's structure or ground state is in some doubt; see the notes after the results.", "structure": {"cell": {"a": 4.214, "b": 5.772, "c": 8.129, "alpha": 83.69, "beta": 87.86, "gamma": 84.04}, "sites": [["Ba", "1a", 0, 0, 0], ["Sr", "2i", 0.4884, 0.4734, 0.2637], ["Cu", "1b", 0, 0, 0.5], ["F", "2i", 0.039, 0.3264, 0.7544], ["F", "2i", 0.0538, 0.1779, 0.2928], ["F", "2i", 0.3749, 0.7803, 0.4735], ["F", "2i", 0.4811, 0.2674, 0.0141]], "relaxed_in": "r²SCAN+U (U = 3 eV on Cu)", "starting_structure": "a calculated one from the Alexandria database"}, "values": {"filled_shells": {"Ba 5p": {"electrons_per_atom": 5.9, "centre_eV": -8.63, "lower_mark_eV": -8.8, "upper_mark_eV": -6.7}, "Cu 3d": {"electrons_per_atom": 9.1, "centre_eV": -2.31, "lower_mark_eV": -4.4, "upper_mark_eV": -0.6}, "F 2p": {"electrons_per_atom": 5.8, "centre_eV": -1.56, "lower_mark_eV": -3.1, "upper_mark_eV": -0.6}}, "shares_within_0.3_eV_of_the_valence_band_top_percent": {"F 2p": 70, "Cu 3d": 27, "Sr 4d": 1, "the rest": 2}, "shares_within_0.3_eV_of_the_conduction_band_bottom_percent": {"Cu 3d": 76, "F 2p": 20, "Sr 4d": 1, "the rest": 3}, "shares_of_the_highest_filled_state_percent": {"F 2p": 71, "Cu 3d": 26, "Sr 4d": 1, "the rest": 2}, "shares_of_the_lowest_empty_state_percent": {"Cu 3d": 76, "F 2p": 20, "Sr 4d": 1, "Ba 5d": 1, "the rest": 3}, "other_spins_edge_below_the_valence_band_top_eV": 0.22, "other_spins_edge_above_the_conduction_band_bottom_eV": 2.61, "top_and_bottom_have_opposite_spins": true}, "ground_state": {"method": "r²SCAN+U", "program": "our DFT code", "energy_above_hull_meV_per_atom": 76, "magnetic_order": "ferromagnetic", "kind_of_order_is_decided_in_this_method": false}, "notes_on_the_results": {"notes": ["The highest energy at which Ba 5p holds most of the states is −8.42 eV, and the next band begins 3.10 eV above that.", "The remaining notes are on the crystal's structure and ground state.", "The magnetic order is undecided, since the lowest states are too close to rank with confidence.", "The electrons with a U may settle in several states, and this is the lowest that a search found in this cell."]}, "run_times": {"this_property": ["Our DFT code, r²SCAN+U single point with density of states, 2 runs (12 atoms, 90 k-points, 910-point k-mesh for the density of states, spin-polarised): 62 to 87 s each on 16 vCPUs (AMD EPYC).", "Of these, the runs added for the analysis of the shells (methods run: r²SCAN+U) used 17 vCPU-minutes.", "Of these, the runs added for the analysis of the band edges (methods run: r²SCAN+U) used 23 vCPU-minutes.", "A calculation may also rest on runs that weren't added for it."]}}